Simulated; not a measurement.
{"material": "amorphous In₇₇Ga₁₇Sn₆ oxide", "nominal_atomic_percent": {"Ga": 6.72, "In": 30.43, "O": 60.47, "Sn": 2.37}, "how_its_cells_were_made": "The learned potential PET-MAD-S 1.6 cooled 6 melts of about 101 atoms (starting temperature 2900 to 3700 K) at 64 to 250 K/ps, with its pressure corrected to DFT's, to 45% of their starting temperature, and then to 300 K in a few ps. VASP, in r²SCAN+rVV10 without spin, then relaxed each glass's atoms and volume at 0 K. Springs kept the hot anions from pairing. So fast a quench leaves more disorder than a real glass has, and the composition may really crystallise or unmix.", "cell": "Number 6 of 6. One cell's values scatter about the glass's.", "atoms_in_the_cell": {"Ga": 7, "In": 31, "O": 61, "Sn": 2}, "structure": {"method": "A learned potential's quench, last relaxed in r²SCAN+rVV10 by our DFT code.", "cubic_cell_side_angstrom": 10.959, "positions_angstrom": {"Ga": [[10.17, 3.38, 2.52], [8.31, 0.08, 6.82], [5.88, 8.04, 2.65], [2.61, 10.68, 10.63], [2.68, 9.69, 7.82], [9.17, 1.11, 4.34], [4.69, 5.22, 6.06]], "In": [[2.56, 1.12, 5.36], [4.9, 8.48, 10.44], [0.14, 0.54, 8.87], [8.5, 8.75, 9.12], [4.19, 4.79, 2.2], [1.93, 1.79, 1.61], [9.54, 2.78, 10.46], [7.48, 0.89, 1.83], [8.66, 9.04, 3.65], [5.77, 0.4, 9.13], [2.57, 7.22, 1.8], [10.57, 3.27, 6.26], [1.37, 4.69, 0.4], [10.33, 10.14, 1.06], [9.6, 5.34, 8.62], [5.86, 2.91, 4.49], [0.19, 6.44, 3.68], [6.82, 5.58, 10.15], [0.9, 7.78, 9.76], [4.84, 2.46, 0.22], [7.51, 3.07, 7.44], [3.1, 10.17, 2.49], [2.55, 2.53, 8.4], [2.18, 4.13, 4.54], [2.97, 8.44, 5.01], [7.57, 4.52, 2.41], [9.52, 6.71, 0.76], [5.98, 8.31, 7.24], [5.85, 10.64, 4.55], [1.82, 6.29, 7.05], [10.29, 8.56, 6.51]], "O": [[10.56, 2.59, 8.37], [6.82, 10.05, 6.25], [9.85, 8.3, 2.16], [9.64, 10.13, 7.88], [0.3, 2.95, 1.12], [1.78, 1.35, 10.06], [9.76, 0.69, 10.55], [2.05, 4.33, 9.41], [3.14, 3.39, 1.04], [1.42, 9.74, 9.32], [8.91, 4.73, 6.72], [9.68, 7.32, 4.91], [3.19, 6.42, 5.49], [4.1, 9.13, 6.73], [7.56, 5.97, 1.07], [9.37, 0.25, 2.6], [3.16, 8.94, 0.69], [7.2, 7.53, 3.93], [3.98, 10.11, 9.37], [9.37, 10.32, 5.2], [2.09, 0.47, 7.36], [10.93, 6.85, 8.04], [4.45, 1.99, 9.12], [4.26, 4.31, 4.4], [0.75, 6.78, 0.61], [4.58, 9.14, 3.65], [1.77, 2.89, 6.35], [8.92, 1.78, 6.16], [4.52, 6.74, 2.66], [5.36, 6.85, 9.14], [6.54, 9.35, 9.06], [7.31, 1.47, 3.92], [2.67, 7.17, 8.83], [8.02, 3.92, 9.3], [1.33, 10.71, 1.3], [6.05, 6.46, 6.29], [6.28, 8.33, 0.9], [10.03, 8.7, 10.49], [9.83, 5.21, 2.58], [7.42, 4.63, 4.42], [5.77, 3.37, 2.22], [7.4, 1.1, 8.12], [1.82, 5.21, 2.69], [5.22, 4.36, 10.28], [8.25, 7.76, 7.06], [6.92, 10.0, 2.86], [3.73, 0.65, 1.07], [1.44, 8.57, 6.62], [3.57, 4.83, 7.49], [10.27, 4.82, 10.53], [4.62, 1.25, 4.92], [8.6, 2.85, 1.55], [10.29, 2.62, 4.16], [3.33, 5.94, 0.36], [2.11, 2.25, 3.63], [8.47, 6.76, 9.69], [0.6, 5.17, 5.5], [5.84, 3.63, 6.46], [6.46, 1.12, 0.09], [1.58, 7.96, 3.44], [2.25, 10.35, 4.34]], "Sn": [[7.91, 6.29, 5.49], [3.76, 5.49, 9.4]]}}, "density": {"method": "The volume that VASP's r²SCAN+rVV10 gave after the learned potential's quench.", "known_error": "It was 4% from the measured density (root mean square) in 45 oxide glasses and dense films.", "g_per_cm3": 6.64}, "thermal_conductivity": {"method": "Calculated by the harmonic theory of Allen and Feldman, in r²SCAN+rVV10 without spin, by our plane-wave PAW DFT code. That relaxed the cell's atoms again at its volume, to 0.003 eV/Å, and found its force constants by perturbation theory, at 500 eV and Γ. They were interpolated to 4×4×4 wavevectors, with the long-ranged forces of the Born charges. A mode's diffusivity sums its couplings to the others by the heat flux, and we gave that sum's delta function a Gaussian's standard deviation of 1 meV, which is four spacings of the lower half of the modes. The modes have Bose–Einstein statistics, and the structure is frozen at every temperature. Anharmonicity, the long free paths of sound waves, any electrons' heat and a film's interfaces are left out.", "known_error": "It usually reads low, and it failed its check on films. For about 55 bulk oxide glasses at room temperature, it gave a median 0.8 of the measured value, and 0.65 to 1.1 for eight in ten. About a quarter of those were measured as diffusivities, which we multiplied by our own heat capacities. For 19 oxide and nitride films the median was 0.8 too, but that range was 0.5 to 1.6, and it predicted the changes between one laboratory's films no better than assuming none. In–Zn and In–Ga–Zn oxides read 0.45 to 0.75, and no oxide of Hf or Zr could be checked. Other temperatures are nearly unchecked, and the cold values can be much lower still, as Si₃N₄'s was at 100 K.", "at_300_k_w_per_m_k": 0.796, "along_x_y_and_z_at_300_k_w_per_m_k": [0.763, 0.818, 0.805], "by_temperature_w_per_m_k": {"100 K": 0.444, "150 K": 0.586, "200 K": 0.684, "250 K": 0.75, "300 K": 0.796, "400 K": 0.85, "500 K": 0.879, "600 K": 0.896}}, "dielectric_response": {"method": "Perturbation theory in r²SCAN+rVV10 by our DFT code, on a shifted 2×2×2 mesh, with the ions' part from the harmonic modes at Γ. One soft mode can dominate that part in a cell.", "known_error": "These weren't themselves checked against measurements. In 356 oxide cells both constants were a median 2% above those of a method in VASP, whose static constant erred by about 25% against measured oxides. That one was 1.6 to 1.8 times too high for five of nine films with much La or Zr, and only 0.4 to 0.6 of the four highest measured constants, those of Nb₂O₅, SrTa₂O₆, LaLuO₃ and a bismuth borate.", "electronic_dielectric_constant": 4.43, "static_dielectric_constant": 14.9, "mean_born_charges_e": {"Ga": 3.08, "In": 3.26, "O": -2.14, "Sn": 4.1}}, "notes_on_the_results": {"remarks": ["2 of the 6 melts showed Bragg peaks at first, and ended amorphous only when cooled again, faster."]}, "run_times": ["r²SCAN+rVV10 relaxation, perturbation theory with a field and Allen–Feldman sums in our DFT code (101 atoms): 735 s on 16 vCPUs (AMD EPYC)."]}